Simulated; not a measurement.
{"formula": "MgCd4Se5", "space_group": "I-4", "property": "infrared spectrum", "method": {"name": "r²SCAN+rVV10, from the harmonic vibrations at Γ and the Born charges, with the response to a field in r²SCAN", "program": "dft", "known_error": "In our tests of r²SCAN on 200 measured infrared and Raman lines of 41 crystals, half of the frequencies were within 1.6% and nine in ten within 7%, soft ones worst, but no intensity was compared with a measurement."}, "notes": ["By symmetry, the optical modes are 6A, seen in Raman spectra alone; and 7B + 7E, seen in both Raman and infrared spectra.", "Only a few kinds of bond are examined in naming a mode's motion, so it may also stretch others.", "The lines are at their harmonic, transverse frequencies. Stability away from Γ wasn't calculated. Intensities are areas, averaged over directions and for a mole of the formula as it's written. A relative one has the largest as 100, and is null where symmetry forbids the line. Brackets give the direction of the field that is absorbed. Only the main shares of the kinetic energy are given.", "The remaining notes are on the crystal's structure and ground state.", "The gap in r²SCAN+rVV10 is typically 20 to 30% too narrow, by our tests."], "caution": "Some of these results are doubtful; see the notes after them.", "values": {"infrared_active_lines": 14, "strongest_line_cm-1": 171, "its_intensity_km_per_mol": 529, "total_intensity_km_per_mol": 1798, "highest_polar_longitudinal_frequency_cm-1": 296, "lines": [{"frequency_cm-1": 47, "symmetry": "B (∥ c)", "relative_intensity": 0, "raman_active": true, "kinetic_energy": "Cd 73%, Se 27%"}, {"frequency_cm-1": 48, "symmetry": "A", "relative_intensity": null, "raman_active": true, "kinetic_energy": "Cd 73%, Se 27%"}, {"frequency_cm-1": 53, "symmetry": "E (⊥ c)", "relative_intensity": 0, "raman_active": true, "kinetic_energy": "Cd 69%, Se 29%"}, {"frequency_cm-1": 58, "symmetry": "A", "relative_intensity": null, "raman_active": true, "kinetic_energy": "Cd 73%, Se 27%"}, {"frequency_cm-1": 66, "symmetry": "E (⊥ c)", "relative_intensity": 1, "raman_active": true, "kinetic_energy": "Cd 56%, Se 37%"}, {"frequency_cm-1": 75, "symmetry": "B (∥ c)", "relative_intensity": 1, "raman_active": true, "kinetic_energy": "Cd 49%, Se 42%"}, {"frequency_cm-1": 124, "symmetry": "A", "relative_intensity": null, "raman_active": true, "kinetic_energy": "Cd 86%"}, {"frequency_cm-1": 142, "symmetry": "B (∥ c)", "relative_intensity": 10, "raman_active": true, "kinetic_energy": "Cd 51%, Se 42%"}, {"frequency_cm-1": 142, "symmetry": "E (⊥ c)", "relative_intensity": 18, "raman_active": true, "kinetic_energy": "Se 50%, Cd 44%"}, {"frequency_cm-1": 171, "symmetry": "E (⊥ c)", "relative_intensity": 100, "raman_active": true, "kinetic_energy": "Se 73%, Cd 27%", "motion": "stretches Cd–Se"}, {"frequency_cm-1": 172, "symmetry": "A", "relative_intensity": null, "raman_active": true, "kinetic_energy": "Se 84%, Cd 16%"}, {"frequency_cm-1": 172, "symmetry": "B (∥ c)", "relative_intensity": 22, "raman_active": true, "kinetic_energy": "Se 83%, Cd 17%", "motion": "stretches Cd–Se"}, {"frequency_cm-1": 173, "symmetry": "B (∥ c)", "relative_intensity": 37, "raman_active": true, "kinetic_energy": "Se 67%, Cd 32%", "motion": "stretches Cd–Se"}, {"frequency_cm-1": 176, "symmetry": "E (⊥ c)", "relative_intensity": 25, "raman_active": true, "kinetic_energy": "Se 72%, Cd 27%", "motion": "stretches Cd–Se"}, {"frequency_cm-1": 181, "symmetry": "A", "relative_intensity": null, "raman_active": true, "kinetic_energy": "Se 73%, Cd 27%", "motion": "stretches Cd–Se"}, {"frequency_cm-1": 189, "symmetry": "B (∥ c)", "relative_intensity": 4, "raman_active": true, "kinetic_energy": "Se 74%, Cd 26%", "motion": "stretches Cd–Se"}, {"frequency_cm-1": 190, "symmetry": "E (⊥ c)", "relative_intensity": 2, "raman_active": true, "kinetic_energy": "Se 75%, Cd 25%", "motion": "stretches Cd–Se"}, {"frequency_cm-1": 193, "symmetry": "A", "relative_intensity": null, "raman_active": true, "kinetic_energy": "Se 76%, Cd 24%", "motion": "stretches Cd–Se"}, {"frequency_cm-1": 282, "symmetry": "B (∥ c)", "relative_intensity": 40, "raman_active": true, "kinetic_energy": "Mg 80%, Se 20%", "motion": "stretches Mg–Se"}, {"frequency_cm-1": 282, "symmetry": "E (⊥ c)", "relative_intensity": 80, "raman_active": true, "kinetic_energy": "Mg 81%, Se 18%", "motion": "stretches Mg–Se"}]}, "structure": {"cell": {"a": 9.589, "c": 6.065}, "sites": [["Mg", "2a", 0, 0, 0], ["Cd", "8g", 0.1003, 0.2984, 0.5008], ["Se", "2c", 0, 0.5, 0.25], ["Se", "8g", 0.0973, 0.8044, 0.757]], "relaxed_in": "r²SCAN+rVV10", "starting_structure": "a calculated one, made by putting other elements into a structure from the Materials Project or the Crystallography Open Database and relaxing it with the learned potential PET-OMat"}, "ground_state": {"method": "r²SCAN+rVV10", "program": "dft", "energy_above_hull_meV_per_atom": 6, "magnetic_order": "none"}, "notes_on_the_results": {"notes": ["The second strongest line, at 282 cm⁻¹, is 80% as strong as the strongest, so a small error could make them change places.", "The Born charges, as means over directions and each element's atoms, are 1.92 for Mg, 2.20 for Cd and −2.14 for Se."]}, "run_times": {"this_property": ["r²SCAN+rVV10 finite-difference Γ-point phonons with their ground state (10 atoms, 96 k-points): 2.1 min on 16 vCPUs (AMD EPYC).", "r²SCAN DFPT permittivity and Born charges with their ground state (10 atoms, 96 k-points, 8×8×8 k-mesh for the density and further k-points of its own for the field's response): 1.8 min on 16 vCPUs (AMD EPYC).", "Together these used 61 vCPU-minutes."]}}